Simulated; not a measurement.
{"formula": "BaPb2O2Te", "space_group": "P2_1/m", "property": "band gap", "method": {"name": "HSE06, without phonons or spin–orbit coupling, but for the values that name the coupling", "program": "dft", "known_error": "In our tests on 56 compounds of Tl, Pb or Bi, HSE06 without spin–orbit coupling missed the measured gap by 0.5 eV on average, and was usually too wide."}, "notes": ["HSE06's band edges were sought on its k-mesh, at points where the ground state's bands lie at or near their edges, and where its own levels pointed to a narrower gap. So a place that symmetry doesn't fix is usually taken from those bands, and is only rough.", "The change that spin–orbit coupling makes to the gap is from HSE06 made self-consistent with it.", "In our tests on 16 gaps under 4 eV, HSE06 with the coupling was 0.2 eV narrower than measured on average, and it can be 1 eV narrower in an ionic crystal.", "Coordinates of k are in the reciprocal axes of the conventional cell."], "structure": {"cell": {"a": 7.208, "b": 6.157, "c": 7.301, "beta": 103.8}, "sites": [["Ba", "2e", 0.1696, 0.25, 0.435], ["Pb", "2e", 0.0929, 0.25, 0.9129], ["Pb", "2e", 0.6395, 0.25, 0.1919], ["O", "4f", 0.1306, 0.5039, 0.7144], ["Te", "2e", 0.6552, 0.25, 0.7606]], "relaxed_in": "r²SCAN+rVV10", "starting_structure": "a calculated one from the Alexandria database"}, "values": {"band_gap_eV": 2.18, "gap_type": "indirect", "valence_top_at": "near k = (0.05, 0.44, −0.35)", "conduction_bottom_at": "near k = (0.28, 0.2, −0.52)", "least_direct_gap_eV": 2.3, "least_direct_gap_at": "near k = (0.35, 0.19, −0.5)", "band_gap_with_spin_orbit_eV": 1.97, "least_direct_gap_with_spin_orbit_eV": 2.11}, "ground_state": {"method": "r²SCAN+rVV10", "program": "dft", "energy_above_hull_meV_per_atom": 0, "band_gap_eV": 1.83, "band_gap_with_spin_orbit_eV": 1.63, "magnetic_order": "none"}, "run_times": {"this_property": ["HSE06 single point with band energies, 2 runs (12 atoms): 24 s (36 k-points, bands at 10 k-points) and 25 s (18 k-points, bands at 5 k-points) on 16 vCPUs (Intel Xeon).", "HSE06+SOC single point with band energies (12 atoms, 18 k-points, bands at 5 k-points): 81 s on 16 vCPUs (AMD EPYC).", "Together these used 35 vCPU-minutes."]}}